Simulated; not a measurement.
{"formula": "AgZn4", "space_group": "Immm", "property": "optical response and colour of a metal", "method": {"name": "r²SCAN", "program": "dft", "known_error": "In our tests on 21 metals, its reflectance near 633 nm missed the measured one by 4 percentage points in the median, but by 19 to 28 in copper, TiN and AuAl₂, and in an earlier test by 38 in VN."}, "notes": ["The spectrum is that of independent particles, without local fields or spin–orbit coupling. The free electrons' damping isn't calculated, but taken as 0.1 eV. The transitions between bands are smeared by 0.1 eV, and their lifetimes, which would smooth peaks and dips, are left out.", "A reflectance is a flat surface's at normal incidence, and the colour is that of its mirror reflection in daylight. They and ε are means over polarisations. The film is free-standing and has that mean ε, and the sunlight is AM1.5G. The sphere is far smaller than the wavelength, and a value for a range is a mean over photon energy.", "r²SCAN puts the filled d bands of Ag too high, so any transitions from them begin too low, in a true metal by some tenths of an eV.", "The lowest plasmon is taken as the first energy at which ε₁ rises through zero with an ε₂ under 2, or under 5 if that zero is sharp. The strongest peak of energy loss can lie far higher. Over 8 eV ε₁ often grazes zero, so the plasmon can be many eV wide, and another zero could have counted. Its energy hasn't been tested against measurement."], "structure": {"cell": {"a": 2.922, "b": 3.766, "c": 13.466}, "sites": [["Ag", "2a", 0, 0, 0], ["Zn", "4i", 0, 0, 0.2018], ["Zn", "4i", 0, 0, 0.3961]], "relaxed_in": "r²SCAN", "starting_structure": "a calculated one from the Alexandria database"}, "values": {"unscreened_plasma_energy_of_free_electrons_eV": 8.73, "least_unscreened_plasma_energy_over_polarisations_eV": 7.53, "polarisation_of_plasmon_and_onset": "along b", "lowest_plasmon_eV": 10.92, "interband_onset_eV": null, "reflectance_percent": {"450 nm": 80, "550 nm": 82, "633 nm": 84, "650 nm": 84}, "permittivity_at_633_nm": {"ε1": -29, "ε2": 17}, "interband_ε2": {"0.5 eV": 104, "0.75 eV": 75, "1 eV": 41, "1.25 eV": 33, "1.5 eV": 27, "2 eV": 15, "3 eV": 8.9, "5 eV": 2.3}, "plasmonic_quality_−ε1/ε2_at_633_nm": 1.7, "colour_CIELAB": {"L*": 93, "a*": 0, "b*": 2, "C*": 2}, "sunlight_absorbed_by_an_opaque_piece_percent": 16, "daylight_through_a_10_nm_film_percent": 19, "width_of_hyperbolic_range_eV": 0.0, "absorption_of_a_small_sphere_in_water_um2_per_um3": {"400 to 700 nm": 8.0, "700 to 1350 nm": 1.6}, "mean_interband_ε2_from_800_to_2500_nm": 52}, "ground_state": {"method": "r²SCAN", "program": "dft", "energy_above_hull_meV_per_atom": 39, "magnetic_order": "none"}, "notes_on_the_results": {"notes": ["The free electrons' plasma energy is 8.73 eV (9.1 along a, 9.5 along b and 7.5 along c). The plasmon is given for light polarised along b, where the crystal conducts best. With the transitions between bands, the lowest plasmon lies at 10.92 eV, where that polarisation's ε₁ rises through zero and ε₂, with the free electrons' part, is 1.2.", "For light polarised along b, the ε₂ of the transitions between bands is already over 1 at 0.3 eV, the lowest energy that is looked at, so no onset is given. A clear window, in which it stays under 1 just above the plasmon, is looked for only where the plasmon lies under 5 eV.", "At 633 nm, by axis, ε is −37 + 9.3i along a, −30 + 17i along b and −19 + 24i along c. Depending on the polarisation, it reflects 92% along a, 85% along b and 74% along c, a contrast of 19 points by the unrounded values.", "The absorption of a small sphere of it in water has no strong, clear peak between 0.5 and 5 eV, but rises to 173 μm² per μm³ by 5 eV. The sphere's plasmon needs ε₁ near −3.5 and a small ε₂."]}, "run_times": {"this_property": ["r²SCAN single point with independent-particle optics (5 atoms, 972 k-points, 24 empty bands, k·p interpolation between the k-points): 16 min on 4 vCPUs (AMD EPYC)."]}}